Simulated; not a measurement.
{"series": "Loss of an alkene from StBu in MCl3(StBu), in the gas", "what_changes": "the central atom, M", "about": "These values are gathered from the members' own records, and the series may have further members that aren't given here. A pair of members is compared in the methods that have both. The methods disagree on it if two put it in opposite orders, each by more than any stated margin, and it's otherwise too close to tell if one is within that margin. Signs are counted likewise. A percentage is null where the mean size is within the margin. Agreement between methods doesn't show that they're right.", "quantities": [{"quantity": "the reaction's enthalpy at 298 K, in kJ/mol", "methods_and_checks": ["Single points, in Gaussian bases, on PBE0-D3(BJ) structures, with shared vibrational and spin–orbit terms. CCSD(T) is in a triple-zeta basis, with MP2's correction to quadruple zeta. A member may never have been made. The check that follows covers only the members that are marked as within it. On 16 measured enthalpies of reductive elimination (of H2, CH4, SiH4 or a halogen, mostly from groups 13 and 14), ωB97M-V is off by a mean of 11 kJ/mol (3.7%), and passes the marks that were set beforehand."], "members": [{"member": "TiCl3(StBu)", "ωB97M-V": 80.7, "PBE0-D3(BJ)": 91.8, "r²SCAN-D4": 83.9, "ωB97M(2)": 89.5, "CCSD(T)": 88.0}, {"member": "ZrCl3(StBu)", "ωB97M-V": 77.8, "PBE0-D3(BJ)": 88.1, "r²SCAN-D4": 79.7, "ωB97M(2)": 83.4, "CCSD(T)": 81.7}, {"member": "HfCl3(StBu)", "ωB97M-V": 76.4, "PBE0-D3(BJ)": 85.9, "r²SCAN-D4": 77.6, "ωB97M(2)": 82.9, "CCSD(T)": 78.6}, {"member": "SiCl3(StBu)", "ωB97M-V": 77.4, "PBE0-D3(BJ)": 86.4, "r²SCAN-D4": 78.1, "ωB97M(2)": 81.3, "CCSD(T)": 77.8}, {"member": "GeCl3(StBu)", "ωB97M-V": 81.9, "PBE0-D3(BJ)": 90.8, "r²SCAN-D4": 83.0, "ωB97M(2)": 86.0, "CCSD(T)": 83.6}, {"member": "SnCl3(StBu)", "ωB97M-V": 83.2, "PBE0-D3(BJ)": 91.9, "r²SCAN-D4": 83.7, "ωB97M(2)": 87.1, "CCSD(T)": 85.1}], "agreement": {"margin": 4.0, "all methods": {"on_each_member's_sign": {"agree": 6, "disagree": 0}, "on_each_pair's_order": {"agree": 4, "disagree": 0, "too_close_to_tell": 11}}, "PBE0-D3(BJ) against ωB97M-V": {"on_each_member's_sign": {"agree": 6, "disagree": 0}, "on_each_pair's_order": {"agree": 5, "disagree": 0, "too_close_to_tell": 10}, "mean_difference": 9.58, "mean_absolute_difference_as_percent_of_the_mean_size": 12.0, "mean_absolute_difference_in_changes_between_members_as_percent_of_their_mean_size": null}, "r²SCAN-D4 against ωB97M-V": {"on_each_member's_sign": {"agree": 6, "disagree": 0}, "on_each_pair's_order": {"agree": 5, "disagree": 0, "too_close_to_tell": 10}, "mean_difference": 1.43, "mean_absolute_difference_as_percent_of_the_mean_size": 1.8, "mean_absolute_difference_in_changes_between_members_as_percent_of_their_mean_size": null}, "ωB97M(2) against ωB97M-V": {"on_each_member's_sign": {"agree": 6, "disagree": 0}, "on_each_pair's_order": {"agree": 4, "disagree": 0, "too_close_to_tell": 11}, "mean_difference": 5.47, "mean_absolute_difference_as_percent_of_the_mean_size": 6.9, "mean_absolute_difference_in_changes_between_members_as_percent_of_their_mean_size": null}, "CCSD(T) against ωB97M-V": {"on_each_member's_sign": {"agree": 6, "disagree": 0}, "on_each_pair's_order": {"agree": 5, "disagree": 0, "too_close_to_tell": 10}, "mean_difference": 2.9, "mean_absolute_difference_as_percent_of_the_mean_size": 3.6, "mean_absolute_difference_in_changes_between_members_as_percent_of_their_mean_size": null}}}, {"quantity": "the saddle point's enthalpy over the separate reactants at 298 K, in kJ/mol", "methods_and_checks": ["Single points, in Gaussian bases, on PBE0-D3(BJ) structures, with shared vibrational and spin–orbit terms. CCSD(T) is in a triple-zeta basis, with MP2's correction to quadruple zeta. A member may never have been made. The check that follows covers only the members that are marked as within it. A check on 9 measured activation energies (of β-hydride elimination from alkyls of B, Al and Ga, and of the decay of SiH4, Si2H6 and GeH4) missed its marks, as only 5 gave a saddle in PBE0. With ωB97M-V added for such saddles, 9 of the same cases give one, and ωB97M-V is off by a mean of 10 kJ/mol (6.3%), and most on Si2H6, whose saddle lies under its products. Its changes between like molecules are 83% off, and too few are clear for a verdict."], "members": [{"member": "TiCl3(StBu)", "note": "PBE0-D3(BJ) gave no saddle here that could be followed down to both sides, so for this barrier the structures and vibrations of the saddle and the reactants are ωB97M-V's. ", "ωB97M-V": 144.0, "PBE0-D3(BJ)": 143.8, "r²SCAN-D4": 132.8, "ωB97M(2)": 146.7, "CCSD(T)": 154.9}, {"member": "ZrCl3(StBu)", "ωB97M-V": 157.8, "PBE0-D3(BJ)": 153.6, "r²SCAN-D4": 140.4, "ωB97M(2)": 164.2, "CCSD(T)": 170.4}, {"member": "HfCl3(StBu)", "ωB97M-V": 164.0, "PBE0-D3(BJ)": 158.0, "r²SCAN-D4": 143.8, "ωB97M(2)": 170.9, "CCSD(T)": 177.4}, {"member": "SiCl3(StBu)", "ωB97M-V": 178.4, "PBE0-D3(BJ)": 170.8, "r²SCAN-D4": 154.5, "ωB97M(2)": 188.9, "CCSD(T)": 194.9}, {"member": "GeCl3(StBu)", "ωB97M-V": 176.2, "PBE0-D3(BJ)": 169.7, "r²SCAN-D4": 153.6, "ωB97M(2)": 186.8, "CCSD(T)": 193.1}, {"member": "SnCl3(StBu)", "ωB97M-V": 175.0, "PBE0-D3(BJ)": 168.8, "r²SCAN-D4": 152.9, "ωB97M(2)": 185.0, "CCSD(T)": 191.1}], "agreement": {"margin": 4.0, "all methods": {"on_each_member's_sign": {"agree": 6, "disagree": 0}, "on_each_pair's_order": {"agree": 11, "disagree": 0, "too_close_to_tell": 4}}, "PBE0-D3(BJ) against ωB97M-V": {"on_each_member's_sign": {"agree": 6, "disagree": 0}, "on_each_pair's_order": {"agree": 12, "disagree": 0, "too_close_to_tell": 3}, "mean_difference": -5.12, "mean_absolute_difference_as_percent_of_the_mean_size": 3.1, "mean_absolute_difference_in_changes_between_members_as_percent_of_their_mean_size": 18.5}, "r²SCAN-D4 against ωB97M-V": {"on_each_member's_sign": {"agree": 6, "disagree": 0}, "on_each_pair's_order": {"agree": 11, "disagree": 0, "too_close_to_tell": 4}, "mean_difference": -19.6, "mean_absolute_difference_as_percent_of_the_mean_size": 11.8, "mean_absolute_difference_in_changes_between_members_as_percent_of_their_mean_size": 34.0}, "ωB97M(2) against ωB97M-V": {"on_each_member's_sign": {"agree": 6, "disagree": 0}, "on_each_pair's_order": {"agree": 12, "disagree": 0, "too_close_to_tell": 3}, "mean_difference": 7.85, "mean_absolute_difference_as_percent_of_the_mean_size": 4.7, "mean_absolute_difference_in_changes_between_members_as_percent_of_their_mean_size": 23.0}, "CCSD(T) against ωB97M-V": {"on_each_member's_sign": {"agree": 6, "disagree": 0}, "on_each_pair's_order": {"agree": 12, "disagree": 0, "too_close_to_tell": 3}, "mean_difference": 14.4, "mean_absolute_difference_as_percent_of_the_mean_size": 8.7, "mean_absolute_difference_in_changes_between_members_as_percent_of_their_mean_size": 18.6}}}]}